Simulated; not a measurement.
{"formula": "BaZrSe3", "space_group": "Pm-3m", "property": "band gap", "method": {"name": "HSE06, without phonons or spin–orbit coupling, but for the values that name the coupling", "program": "dft", "known_error": "In our tests on 27 semiconductors to which it gave under 1 eV, HSE06 missed the measured gap by 0.2 eV on average."}, "notes": ["The change that spin–orbit coupling makes to the gap is from HSE06 made self-consistent with it.", "In our tests on 16 gaps under 4 eV, HSE06 with the coupling was 0.2 eV narrower than measured on average, and it can be 1 eV narrower in an ionic crystal."], "caution": "The crystal's structure or ground state is in some doubt; see the notes after the results.", "structure": {"cell": {"a": 5.238}, "sites": [["Ba", "1a", 0, 0, 0], ["Zr", "1b", 0.5, 0.5, 0.5], ["Se", "3c", 0, 0.5, 0.5]], "relaxed_in": "r²SCAN+rVV10", "starting_structure": "a calculated one from the Alexandria database"}, "values": {"band_gap_eV": 0.68, "gap_type": "indirect", "valence_top_at": "R", "conduction_bottom_at": "Γ", "least_direct_gap_eV": 1.16, "least_direct_gap_at": "Γ", "band_gap_with_spin_orbit_eV": 0.58, "least_direct_gap_with_spin_orbit_eV": 0.97}, "ground_state": {"method": "r²SCAN+rVV10", "program": "dft", "energy_above_hull_meV_per_atom": 93, "band_gap_eV": 0.38, "magnetic_order": "none"}, "notes_on_the_results": {"notes": ["The remaining notes are on the crystal's structure and ground state.", "The crystal lies 93 meV per atom above another structure of this formula, one from the Materials Project in space group Pnma."]}, "run_times": {"this_property": ["HSE06 single point with band energies (5 atoms, 5×5×5 k-mesh, bands at 3 k-points): 8 s on 16 vCPUs (AMD EPYC).", "r²SCAN+SOC single point with band energies (5 atoms, 5×5×5 k-mesh, with a search for the band edges over many further k-points): 7 s on 16 vCPUs (Intel Xeon).", "HSE06+SOC single point with band energies, 2 runs (5 atoms, 5×5×5 k-mesh): 50 s (bands at 3 k-points) and 1.9 min (bands at 1 k-point) on 16 vCPUs.", "r²SCAN single point, 2 runs (5 atoms): 5 s (54 k-points) and 9 s (256 k-points) on 4 vCPUs (Intel Xeon).", "r²SCAN single point with band energies, 2 runs (5 atoms, 256 k-points): 9 s (bands at 4 k-points) and 14 s (bands at 44 k-points) on 4 vCPUs (Intel Xeon).", "Together these used 50 vCPU-minutes."]}}